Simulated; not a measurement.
{"series": "Sharp joins with Mo(001)", "what_changes": "the other conductor, and with it the match of the lattices", "about": "These values are gathered from the members' own records, and the series may have further members that aren't given here. A pair of members is compared in the methods that have both. The methods disagree on it if two put it in opposite orders, each by more than any stated margin, and it's otherwise too close to tell if one is within that margin. Signs are counted likewise. A percentage is null where the mean size is within the margin. Agreement between methods doesn't show that they're right.", "quantities": [{"quantity": "the specific resistance at 300 K, in fΩ m²", "methods_and_checks": ["Landauer transmission at zero bias between perfect leads, by plane-wave DFT, with every method on one structure. The value is 1/G − (1/G₁ + 1/G₂)/2, where G₁ and G₂ are the ballistic conductances of the two leads alone. This method missed its lab check. On sharp joins of 27 pairs of elemental metals, the main method differed from the resistances measured in cold, mostly sputtered multilayers by a factor of 1.8 on average, with 16 too high, and several off by over threefold. A magnet counted by a quarter of the sum of its two spins' resistances. Without the 4 pairs that mix most in those samples the mean factor was 1.6. Where two pairs' measurements differ by over 75%, it ordered them rightly 83% of the time. Through a layer of h-BN it was many orders of magnitude under the one measurement, whose transferred sheet may not have been in clean contact. We found no usable measurement for a conducting liner, a residue or a compound's join."], "members": [{"member": "Cu(001)", "note": "8:5 cells of Cu:Mo, with their closest rows 18° apart and strains of up to 0.8%. Other forms, in r²SCAN: 0.815 (0.03 J/m² higher).", "r²SCAN": 1.03, "PBEsol": 1.01, "LAK": 1.06}, {"member": "Cu(111)", "note": "9:5 cells of Cu:Mo, with their closest rows 16° apart and strains of up to 1.1%. Other forms, in r²SCAN: 0.841 (0.03 J/m² higher).", "r²SCAN": 0.816, "PBEsol": 0.803, "LAK": 0.829}, {"member": "Al-terminated CuAl2(001)", "note": "4:1 cells of Mo:CuAl2, with their closest rows 45° apart and strains of up to 2.5%.", "r²SCAN": 4.5, "PBEsol": 4.33, "LAK": 4.81}, {"member": "Al-terminated NiAl(001)", "note": "4:5 cells of Mo:NiAl, with their closest rows 27° apart and strains of up to 0.8%.", "r²SCAN": 1.92, "PBEsol": 1.82, "LAK": 2.02}, {"member": "Al-terminated RuAl(001)", "note": "2:2 cells of Mo:RuAl, with their closest rows 0° apart and strains of up to 2.8%.", "r²SCAN": 3.25, "PBEsol": 3.06, "LAK": 3.57}, {"member": "Cu-terminated CuAl2(001)", "note": "4:1 cells of Mo:CuAl2, with their closest rows 45° apart and strains of up to 2.5%. The first layers of the lower Mo and the upper CuAl2 interlock, with mean heights under 0.5 Å apart, so that interface has one mixed layer. The upper CuAl2 is partly rebuilt. In each repeat 3 Al sites, up to 1.2 Å beneath its perfect face, have no such atom within 0.8 Å. The nearest Al to the worst of them is 1.25 Å away, and 0.5 Å further out.", "r²SCAN": 3.91, "PBEsol": 3.74, "LAK": 4.04}, {"member": "Ir(001)", "note": "10:13 cells of Mo:Ir, with their closest rows 15° apart and strains of up to 0.8%. Other forms, in r²SCAN: 1.37 (0.01 J/m² higher).", "r²SCAN": 1.41, "PBEsol": 1.33, "LAK": 1.53, "PBEsol+SOC": 1.35}, {"member": "Ni-terminated NiAl(001)", "note": "4:5 cells of Mo:NiAl, with their closest rows 27° apart and strains of up to 0.8%.", "r²SCAN": 2.24, "PBEsol": 2.1, "LAK": 2.35}, {"member": "Rh(001)", "note": "10:13 cells of Mo:Rh, with their closest rows 15° apart and strains of up to 1.4%. Other forms, in r²SCAN: 1.45 (0.01 J/m² higher).", "r²SCAN": 1.32, "PBEsol": 1.25, "LAK": 1.42}, {"member": "Ru(0001)", "note": "5:3 cells of Ru:Mo, with their closest rows 14° apart and strains of up to 2.6%. The first layers of the lower Ru and the upper Mo interlock, with mean heights under 0.5 Å apart, so that interface has one mixed layer.", "r²SCAN": 1.07, "PBEsol": 1.01, "LAK": 1.15}, {"member": "Ru(10-10)", "note": "7:6 cells of Mo:Ru, with their closest rows 11° apart and strains of up to 1.5%. The first layers of the lower Mo and the upper Ru interlock, with mean heights under 0.5 Å apart, so that interface has one mixed layer. Other forms, in r²SCAN: 1.13 (0.00 J/m² higher).", "r²SCAN": 1.15, "PBEsol": 1.11, "LAK": 1.2}, {"member": "Ru-terminated RuAl(001)", "note": "2:2 cells of Mo:RuAl, with their closest rows 0° apart and strains of up to 2.8%.", "r²SCAN": 3.75, "PBEsol": 3.48, "LAK": 4.16}, {"member": "Si-terminated CoSi2(001)", "note": "13:9 cells of Mo:CoSi2, with their closest rows 34° apart and strains of up to 0.4%. Other forms, in r²SCAN: 2.65 (0.01 J/m² higher).", "r²SCAN": 3.41, "PBEsol": 3.17, "LAK": 3.65}, {"member": "Si-terminated MoSi2(001)", "note": "2:2 cells of Mo:MoSi2, with their closest rows 0° apart and strains of up to 0.8%. In r²SCAN, PBEsol and LAK: a crystal's potential in the slab strays from its bulk's by over 0.15 eV somewhere, so the slab may be too short. In r²SCAN, PBEsol and LAK: a crystal has few channels. ", "r²SCAN": 9.76, "PBEsol": 8.93, "LAK": 12.5}, {"member": "W(001)", "note": "2:2 cells of Mo:W, with their closest rows 0° apart and strains of up to 0.3%.", "r²SCAN": 0.25, "PBEsol": 0.221, "LAK": 0.335, "PBEsol+SOC": 0.335}], "agreement": {"margin": 0.02, "all methods": {"on_each_member's_sign": {"agree": 15, "disagree": 0}, "on_each_pair's_order": {"agree": 103, "disagree": 1, "too_close_to_tell": 1}}, "PBEsol against r²SCAN": {"on_each_member's_sign": {"agree": 15, "disagree": 0}, "on_each_pair's_order": {"agree": 104, "disagree": 0, "too_close_to_tell": 1}, "mean_difference": -0.161, "mean_absolute_difference_as_percent_of_the_mean_size": 6.1, "mean_absolute_difference_in_changes_between_members_as_percent_of_their_mean_size": 7.6}, "LAK against r²SCAN": {"on_each_member's_sign": {"agree": 15, "disagree": 0}, "on_each_pair's_order": {"agree": 104, "disagree": 1}, "mean_difference": 0.323, "mean_absolute_difference_as_percent_of_the_mean_size": 12.2, "mean_absolute_difference_in_changes_between_members_as_percent_of_their_mean_size": 19.3}, "PBEsol+SOC against r²SCAN": {"on_each_member's_sign": {"agree": 2, "disagree": 0}, "on_each_pair's_order": {"agree": 1, "disagree": 0}, "mean_difference": 0.0125, "mean_absolute_difference_as_percent_of_the_mean_size": 8.7, "mean_absolute_difference_in_changes_between_members_as_percent_of_their_mean_size": 12.5}}}, {"quantity": "the work of adhesion (the least, where several interfaces were parted), in J/m²", "methods_and_checks": ["Plane-wave DFT, at 0 K, with the other methods as single points. Works of adhesion missed our lab check, on 12 similar pairs, nearly all with Cu. Clean cells at 0 K differed from the measurements, most of which were made hot, by 99% of their size on average (10 too high)."], "members": [{"member": "Cu(001)", "note": "8:5 cells of Cu:Mo, with their closest rows 18° apart and strains of up to 0.8%.", "r²SCAN": 3.38, "PBEsol": 3.61, "RPBE": 2.67}, {"member": "Cu(111)", "note": "9:5 cells of Cu:Mo, with their closest rows 16° apart and strains of up to 1.1%.", "r²SCAN": 3.32, "PBEsol": 3.56, "RPBE": 2.63}, {"member": "Al-terminated CuAl2(001)", "note": "4:1 cells of Mo:CuAl2, with their closest rows 45° apart and strains of up to 2.5%.", "r²SCAN": 4.48, "PBEsol": 4.61, "RPBE": 3.86}, {"member": "Al-terminated NiAl(001)", "note": "4:5 cells of Mo:NiAl, with their closest rows 27° apart and strains of up to 0.8%.", "r²SCAN": 3.6, "PBEsol": 3.7, "RPBE": 3.06}, {"member": "Al-terminated RuAl(001)", "note": "2:2 cells of Mo:RuAl, with their closest rows 0° apart and strains of up to 2.8%.", "r²SCAN": 4.12, "PBEsol": 4.42, "RPBE": 3.64}, {"member": "Cu-terminated CuAl2(001)", "note": "4:1 cells of Mo:CuAl2, with their closest rows 45° apart and strains of up to 2.5%. The first layers of the lower Mo and the upper CuAl2 interlock, with mean heights under 0.5 Å apart, so that interface has one mixed layer. The upper CuAl2 is partly rebuilt. In each repeat 3 Al sites, up to 1.2 Å beneath its perfect face, have no such atom within 0.8 Å. The nearest Al to the worst of them is 1.25 Å away, and 0.5 Å further out.", "r²SCAN": 4.86, "PBEsol": 4.99, "RPBE": 4.11}, {"member": "Ir(001)", "note": "10:13 cells of Mo:Ir, with their closest rows 15° apart and strains of up to 0.8%.", "r²SCAN": 5.17, "PBEsol": 5.24, "RPBE": 4.35}, {"member": "Ni-terminated NiAl(001)", "note": "4:5 cells of Mo:NiAl, with their closest rows 27° apart and strains of up to 0.8%.", "r²SCAN": 4.08, "PBEsol": 4.4, "RPBE": 3.34}, {"member": "Rh(001)", "note": "10:13 cells of Mo:Rh, with their closest rows 15° apart and strains of up to 1.4%.", "r²SCAN": 4.85, "PBEsol": 4.97, "RPBE": 4.04}, {"member": "Ru(0001)", "note": "5:3 cells of Ru:Mo, with their closest rows 14° apart and strains of up to 2.6%. The first layers of the lower Ru and the upper Mo interlock, with mean heights under 0.5 Å apart, so that interface has one mixed layer.", "r²SCAN": 4.73, "PBEsol": 5.03, "RPBE": 4.03}, {"member": "Ru(10-10)", "note": "7:6 cells of Mo:Ru, with their closest rows 11° apart and strains of up to 1.5%. The first layers of the lower Mo and the upper Ru interlock, with mean heights under 0.5 Å apart, so that interface has one mixed layer.", "r²SCAN": 4.99, "PBEsol": 5.33, "RPBE": 4.29}, {"member": "Ru-terminated RuAl(001)", "note": "2:2 cells of Mo:RuAl, with their closest rows 0° apart and strains of up to 2.8%.", "r²SCAN": 7.13, "PBEsol": 7.53, "RPBE": 6.2}, {"member": "Si-terminated CoSi2(001)", "note": "13:9 cells of Mo:CoSi2, with their closest rows 34° apart and strains of up to 0.4%.", "r²SCAN": 4.39, "PBEsol": 4.64, "RPBE": 3.78}, {"member": "Si-terminated MoSi2(001)", "note": "2:2 cells of Mo:MoSi2, with their closest rows 0° apart and strains of up to 0.8%.", "r²SCAN": 5.33, "PBEsol": 5.49, "RPBE": 4.62}, {"member": "W(001)", "note": "2:2 cells of Mo:W, with their closest rows 0° apart and strains of up to 0.3%.", "r²SCAN": 7.59, "PBEsol": 7.78, "RPBE": 6.67}], "agreement": {"margin": 0.05, "all methods": {"on_each_member's_sign": {"agree": 15, "disagree": 0}, "on_each_pair's_order": {"agree": 98, "disagree": 2, "too_close_to_tell": 5}}, "PBEsol against r²SCAN": {"on_each_member's_sign": {"agree": 15, "disagree": 0}, "on_each_pair's_order": {"agree": 98, "disagree": 2, "too_close_to_tell": 5}, "mean_difference": 0.219, "mean_absolute_difference_as_percent_of_the_mean_size": 4.6, "mean_absolute_difference_in_changes_between_members_as_percent_of_their_mean_size": 8.9}, "RPBE against r²SCAN": {"on_each_member's_sign": {"agree": 15, "disagree": 0}, "on_each_pair's_order": {"agree": 101, "disagree": 0, "too_close_to_tell": 4}, "mean_difference": -0.715, "mean_absolute_difference_as_percent_of_the_mean_size": 14.9, "mean_absolute_difference_in_changes_between_members_as_percent_of_their_mean_size": 10.8}}}]}